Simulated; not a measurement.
{"formula": "InAlSb2", "space_group": "P-4m2", "property": "point defect", "of": {"defect": "interstitial Al"}, "method": {"name": "r²SCAN+rVV10 supercell at one k-point, searched from several starting structures in PBEsol, corrected for its size, and set against HSE06's band edges", "program": "VASP 6.6.1, with our DFT code for the band edges and the permittivity, and pydefect 0.10.1 for the correction", "known_error": "This sort of defect wasn't checked systematically, but donors' levels deeper than 0.1 eV were 0.4 eV from measured ones on average, and anion vacancies' 0.6 eV; formation energies were 0.5 eV off for Schottky and Frenkel pairs, nearly all in halides, and a like calculation of neutral oxygen vacancies was 0.8 eV off."}, "notes": ["Charges from +3 to +1 were calculated, in a supercell of 48 atoms whose images lie 11.8 Å apart. There, at one mean-value k-point, away from Γ, VASP relaxed 17 defect structures with PBEsol, and then, with r²SCAN+rVV10, the best at each charge that the defect held. A relaxation stops, often at its first step in the second functional, once it is predicted to gain under 4 meV more in the first or 8 meV in the second, and that gain is counted. One that runs out of steps may have up to 50 meV left. The size correction (after Kumagai and Oba) uses a static permittivity of 13.5 to 13.8 by axis.", "Only its likeliest places were calculated, so a lower one may have been missed. Only the nearest neighbours are listed, so longer bonds may be left out.", "Each charge's spin was chosen at a k-point that splits degenerate levels, and in PBEsol unless another came close there, so a higher one may be the true one.", "The remaining notes are on the crystal's structure and ground state.", "Without spin–orbit coupling, a narrow gap in r²SCAN+rVV10 of a compound of Sb, Te, Hg or Tl can be too wide as well as too narrow.", "With spin–orbit coupling a gap in r²SCAN+rVV10 is usually too narrow, so it needn't be nearer the real one than the gap without."], "caution": "Some of these results are doubtful; see the notes after them.", "structure": {"cell": {"a": 4.476, "c": 6.34}, "sites": [["In", "1a", 0, 0, 0], ["Al", "1c", 0.5, 0.5, 0.5], ["Sb", "2g", 0, 0.5, 0.2669]], "relaxed_in": "r²SCAN+rVV10", "starting_structure": "a calculated one from the Materials Project"}, "values": {"host_band_gap_eV": 1.26, "stable_charges": [1, 0], "further_charges_may_be_stable": true, "transition_levels": [{"charges": "+1/0", "above_valence_band_eV": 1.25, "below_conduction_band_eV": 0.01, "kind": "shallow donor"}], "formation_energy_with_fermi_level_at_valence_band_top_eV": {"+2": 1.52, "+1": 1.24, "0": 2.49}, "formation_energy_with_fermi_level_in_mid_gap_eV": 1.87, "growth_for_these_energies": {"favours_the_defect": "most", "chemical_potentials_from_elements_at_0_K_eV": {"Al": -0.07}, "in_equilibrium_with": ["the phases into which the crystal would decompose, in its place", "elemental In", "solid AlSb from the Materials Project", "solid InSb from the Materials Project"]}, "opposite_growth": {"chemical_potentials_from_elements_at_0_K_eV": {"Al": -0.47}, "in_equilibrium_with": ["the phases into which the crystal would decompose, in its place", "elemental Sb", "solid AlSb from the Materials Project"], "adds_to_formation_energy_eV": 0.4}}, "ground_state": {"method": "r²SCAN+rVV10", "program": "our DFT code", "energy_above_hull_meV_per_atom": 8, "magnetic_order": "none"}, "notes_on_the_results": {"notes": ["Aligned by the mean electrostatic potential, HSE06's valence-band top lies 0.16 eV below r²SCAN+rVV10's, and its conduction-band bottom 0.10 eV above r²SCAN+rVV10's, whose gap is 0.99 eV with the supercell's settings. These values leave out spin–orbit coupling, which narrows the ground state's gap by 0.22 eV. Unless it is said below, a deep level stays put while those edges move, so its depth changes by that edge's shift.", "The level (+1/0) is shallow: no supercell had that charge, and a hydrogen-like model with a calculated band mass of 0.096 free-electron masses binds it by under 0.01 eV.", "At a charge of +1, it has 4 Sb at 2.65 to 2.76 Å and 1 In at 2.89 Å, and one In atom has moved 2.7 Å away from it.", "At a charge of +3 it or the atoms near it can rearrange, but the best such structure that was found misses being stable by 0.36 eV where it comes nearest: it has 4 Sb at 2.73 Å, 4 Al at 3.22 to 3.26 Å and 2 In at 3.29 Å.", "These energies put the crystal 6 meV per atom above its competing phases of other formulas, which is within the functional's error, so it is taken as level with them, which narrows the chemical potentials' range or fixes them. From its element at 0 K, whatever else that would form, it costs 0.07 eV less.", "No run was made at a charge of 0, so a deeper state there isn't ruled out. No run was made at a negative charge, since the search stops where PBEsol shows no level of the defect's own for more electrons, so such a state isn't ruled out. At charges of +3 and +1, seven of the structures began with this Al exchanged with a nearby In, or in a further void, between cations. Low-lying results were relaxed at neighbouring charges too. The promising ones were relaxed with r²SCAN+rVV10 too, and were to count only where they lay over 0.05 eV below the best other structure. In VASP's runs with r²SCAN+rVV10, those led to a lower structure than the rest of the search did, by 0.48 eV at +1. At +1 this Al has taken the place of one In, and lies 0.15 Å from that site. So the defect is there really Al on In's site, with an interstitial In 2.89 Å away. At +1 that In has 3 Al at 2.89 Å, 1 In at 2.98 Å and 6 Sb at 3.14 to 3.20 Å. No barrier between the forms was calculated, so a higher one may persist, with other levels. With a shallow or a trapped carrier, the defect keeps the form that it has at the charge which binds that carrier. At +2 a structure with this Al on In's site and one with it as an ordinary interstitial are about equally low, so which of them the defect takes is uncertain. The distortions that might trap a carrier at +1 were sought only on the Al and the atoms nearest it, which needn't include the displaced In. Once this Al has the site of one In, and that atom lies about 4.9 Å away or more, the two are taken as separate defects, and aren't counted here. Those may together cost less.", "These numbers aren't settled, and are only for information. With the Fermi level at the valence-band top, the formation energy came out at 1.60 eV at a charge of +3.", "The remaining notes are on the crystal's structure and ground state.", "The crystal lies 8 meV per atom above another structure of this formula, one from Alexandria in space group I-42d."]}, "run_times": {"this_property": ["Our DFT code, r²SCAN single point, 2 runs (4 atoms): 3 s (294 k-points) and 6 s (72 k-points) on 4 vCPUs.", "Our DFT code, r²SCAN single point with band energies, 3 runs (4 atoms): from 4 s (245 k-points, bands at 4 k-points) to 13 s (72 k-points, bands at 66 k-points) on 4 vCPUs (Intel Xeon), summing to 27 s.", "Our DFT code, HSE06 single point with band energies (4 atoms, 108 k-points, bands at 2 k-points): 17 s on 16 vCPUs (AMD EPYC).", "Our DFT code, r²SCAN DFPT Γ-point phonons, permittivity and Born charges with their ground state (4 atoms, 245 k-points, further k-points of its own for the field's response): 78 s on 4 vCPUs (Intel Xeon Platinum 8488C).", "pydefect, finite-size charge corrections, 22 runs: 2 to 4 s each on 4 vCPUs, summing to 56 s.", "Its runs, timed or not, include those on the perfect crystal, and any on an element, but not those behind its hull of competing phases."]}}